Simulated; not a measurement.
{"series": "ZrO2 with n Sr on cation sites and n W on cation sites, in a cell of 32 formula units, stress-free", "what_changes": "the number n", "about": "These values are gathered from the members' own records, and the series may have further members that aren't given here. A pair of members is compared in the methods that have both. The methods disagree on it if two put it in opposite orders, each by more than any stated margin, and it's otherwise too close to tell if one is within that margin. Signs are counted likewise. A percentage is null where the mean size is within the margin. Agreement between methods doesn't show that they're right.", "quantities": [{"quantity": "the monoclinic (P2₁/c) phase's energy over the polar phase's, in meV per formula unit", "methods_and_checks": ["DFT, from structures that the learned potential PET-MAD proposed. Each semilocal functional has its own relaxations, and any other method is a single point on those of r²SCAN+rVV10. The nearest checks against measurements follow, for r²SCAN+rVV10. The tetragonal phase's energy over the monoclinic's at 0 K, against the heats of that change in hot HfO2 and ZrO2: 28% too high on 2 values (mark 30%); the change is 98% off. This missed our marks. Whether the dopants with which one lab found a high remanent polarisation (Y, La, Sr, Ba, Nd, Sm and Er) favour polar over monoclinic HfO2, at 6.25%, more than those with a low one (Al, Ga, In, Mg, Co and Ni): 42 of 42 pairs go the right way. This met our marks. The order within either group wasn't tested. Which way HfO2's phases move with more Y, Sr, Ba, Mg or Ce, against experiment: 5 of 6 go the right way. This met our marks. The wrong one is Mg's."], "members": [{"member": "n = 0 (Zr32O64)", "r²SCAN+rVV10": -34.2, "r²SCAN": -50.4, "PBEsol": -52.7, "LDA": -39.5, "HSE06": -62.7, "RPA@r²SCAN": -39.3}, {"member": "n = 1 (Zr30SrWO64)", "r²SCAN+rVV10": -25.7, "r²SCAN": -39.6, "PBEsol": -43.6, "LDA": -31.7, "HSE06": -49.9}, {"member": "n = 2 (Zr28Sr2W2O64)", "r²SCAN+rVV10": -15.9, "r²SCAN": -30.3, "PBEsol": -34.1, "LDA": -21.5, "HSE06": -40.1}], "agreement": {"margin": 2.0, "all methods": {"on_each_member's_sign": {"agree": 3, "disagree": 0}, "on_each_pair's_order": {"agree": 3, "disagree": 0}}, "r²SCAN against r²SCAN+rVV10": {"on_each_member's_sign": {"agree": 3, "disagree": 0}, "on_each_pair's_order": {"agree": 3, "disagree": 0}, "mean_difference": -14.8, "mean_absolute_difference_as_percent_of_the_mean_size": 58.7, "mean_absolute_difference_in_changes_between_members_as_percent_of_their_mean_size": 12.6}, "PBEsol against r²SCAN+rVV10": {"on_each_member's_sign": {"agree": 3, "disagree": 0}, "on_each_pair's_order": {"agree": 3, "disagree": 0}, "mean_difference": -18.2, "mean_absolute_difference_as_percent_of_the_mean_size": 72.0, "mean_absolute_difference_in_changes_between_members_as_percent_of_their_mean_size": 3.3}, "LDA against r²SCAN+rVV10": {"on_each_member's_sign": {"agree": 3, "disagree": 0}, "on_each_pair's_order": {"agree": 3, "disagree": 0}, "mean_difference": -5.63, "mean_absolute_difference_as_percent_of_the_mean_size": 22.3, "mean_absolute_difference_in_changes_between_members_as_percent_of_their_mean_size": 3.8}, "HSE06 against r²SCAN+rVV10": {"on_each_member's_sign": {"agree": 3, "disagree": 0}, "on_each_pair's_order": {"agree": 3, "disagree": 0}, "mean_difference": -25.6, "mean_absolute_difference_as_percent_of_the_mean_size": 101.5, "mean_absolute_difference_in_changes_between_members_as_percent_of_their_mean_size": 23.5}}}, {"quantity": "the tetragonal (P4₂/nmc) phase's energy over the polar phase's, in meV per formula unit", "methods_and_checks": ["DFT, from structures that the learned potential PET-MAD proposed. Each semilocal functional has its own relaxations, and any other method is a single point on those of r²SCAN+rVV10. The nearest checks against measurements follow, for r²SCAN+rVV10. The tetragonal phase's energy over the monoclinic's at 0 K, against the heats of that change in hot HfO2 and ZrO2: 28% too high on 2 values (mark 30%); the change is 98% off. This missed our marks. Whether the dopants with which one lab found a high remanent polarisation (Y, La, Sr, Ba, Nd, Sm and Er) favour polar over monoclinic HfO2, at 6.25%, more than those with a low one (Al, Ga, In, Mg, Co and Ni): 42 of 42 pairs go the right way. This met our marks. The order within either group wasn't tested. Which way HfO2's phases move with more Y, Sr, Ba, Mg or Ce, against experiment: 5 of 6 go the right way. This met our marks. The wrong one is Mg's."], "members": [{"member": "n = 0 (Zr32O64)", "r²SCAN+rVV10": 26.8, "r²SCAN": 30.4, "PBEsol": 26.0, "LDA": 10.1, "HSE06": 31.7, "RPA@r²SCAN": 24.3}, {"member": "n = 1 (Zr30SrWO64)", "r²SCAN+rVV10": 8.3, "r²SCAN": 9.9, "PBEsol": 10.6, "LDA": -2.5, "HSE06": 11.2}, {"member": "n = 2 (Zr28Sr2W2O64)", "r²SCAN+rVV10": -20.5, "r²SCAN": -21.1, "PBEsol": -15.3, "LDA": -23.7, "HSE06": -19.5}], "agreement": {"margin": 2.0, "all methods": {"on_each_member's_sign": {"agree": 2, "disagree": 1}, "on_each_pair's_order": {"agree": 3, "disagree": 0}}, "r²SCAN against r²SCAN+rVV10": {"on_each_member's_sign": {"agree": 3, "disagree": 0}, "on_each_pair's_order": {"agree": 3, "disagree": 0}, "mean_difference": 1.53, "mean_absolute_difference_as_percent_of_the_mean_size": 10.4, "mean_absolute_difference_in_changes_between_members_as_percent_of_their_mean_size": 8.9}, "PBEsol against r²SCAN+rVV10": {"on_each_member's_sign": {"agree": 3, "disagree": 0}, "on_each_pair's_order": {"agree": 3, "disagree": 0}, "mean_difference": 2.23, "mean_absolute_difference_as_percent_of_the_mean_size": 14.9, "mean_absolute_difference_in_changes_between_members_as_percent_of_their_mean_size": 12.7}, "LDA against r²SCAN+rVV10": {"on_each_member's_sign": {"agree": 2, "disagree": 1}, "on_each_pair's_order": {"agree": 3, "disagree": 0}, "mean_difference": -10.2, "mean_absolute_difference_as_percent_of_the_mean_size": 55.2, "mean_absolute_difference_in_changes_between_members_as_percent_of_their_mean_size": 28.5}, "HSE06 against r²SCAN+rVV10": {"on_each_member's_sign": {"agree": 3, "disagree": 0}, "on_each_pair's_order": {"agree": 3, "disagree": 0}, "mean_difference": 2.93, "mean_absolute_difference_as_percent_of_the_mean_size": 15.8, "mean_absolute_difference_in_changes_between_members_as_percent_of_their_mean_size": 8.2}}}, {"quantity": "the polar phase's gap, in eV", "methods_and_checks": ["DFT, from structures that the learned potential PET-MAD proposed. Each semilocal functional has its own relaxations, and any other method is a single point on those of r²SCAN+rVV10. The gap counts a defect's level. The nearest checks against measurements follow. The HSE06 gap, against a film of Hf0.5Zr0.5O2: 6% too high on 1 value (mark 10%). This met our marks."], "members": [{"member": "n = 0 (Zr32O64)", "r²SCAN+rVV10": 4.4, "r²SCAN": 4.4, "PBEsol": 3.87, "LDA": 3.9, "HSE06": 5.52, "G₀W₀@r²SCAN": 5.76}, {"member": "n = 1 (Zr30SrWO64)", "r²SCAN+rVV10": 2.89, "r²SCAN": 2.94, "PBEsol": 2.53, "LDA": 2.48, "HSE06": 3.93}, {"member": "n = 2 (Zr28Sr2W2O64)", "r²SCAN+rVV10": 3.0, "r²SCAN": 3.04, "PBEsol": 2.62, "LDA": 2.58, "HSE06": 4.04}], "agreement": {"margin": 0.03, "all methods": {"on_each_member's_sign": {"agree": 3, "disagree": 0}, "on_each_pair's_order": {"agree": 3, "disagree": 0}}, "r²SCAN against r²SCAN+rVV10": {"on_each_member's_sign": {"agree": 3, "disagree": 0}, "on_each_pair's_order": {"agree": 3, "disagree": 0}, "mean_difference": 0.03, "mean_absolute_difference_as_percent_of_the_mean_size": 0.9, "mean_absolute_difference_in_changes_between_members_as_percent_of_their_mean_size": 3.3}, "PBEsol against r²SCAN+rVV10": {"on_each_member's_sign": {"agree": 3, "disagree": 0}, "on_each_pair's_order": {"agree": 3, "disagree": 0}, "mean_difference": -0.423, "mean_absolute_difference_as_percent_of_the_mean_size": 12.3, "mean_absolute_difference_in_changes_between_members_as_percent_of_their_mean_size": 11.3}, "LDA against r²SCAN+rVV10": {"on_each_member's_sign": {"agree": 3, "disagree": 0}, "on_each_pair's_order": {"agree": 3, "disagree": 0}, "mean_difference": -0.443, "mean_absolute_difference_as_percent_of_the_mean_size": 12.9, "mean_absolute_difference_in_changes_between_members_as_percent_of_their_mean_size": 6.0}, "HSE06 against r²SCAN+rVV10": {"on_each_member's_sign": {"agree": 3, "disagree": 0}, "on_each_pair's_order": {"agree": 3, "disagree": 0}, "mean_difference": 1.07, "mean_absolute_difference_as_percent_of_the_mean_size": 31.1, "mean_absolute_difference_in_changes_between_members_as_percent_of_their_mean_size": 5.3}}}, {"quantity": "the barrier to uniform reversal by the tetragonal structure, in meV per formula unit", "methods_and_checks": ["DFT, from structures that the learned potential PET-MAD proposed. Each semilocal functional has its own relaxations, and any other method is a single point on those of r²SCAN+rVV10. A barrier is its top over the starting state, so it leaves out the larger climb from any lower structure on the way. Barriers have no measured values. The nearest checks against measurements follow, for r²SCAN+rVV10. The steepest slope of a uniform reversal's energy against its polarisation, on the route where it's least, against the coercive fields along c of (111) HfO2 films with Ce, Y or Zr: 7.7 times as large on 5 values (mark 50%). This missed our marks. Films switch by nuclei and moving walls."], "members": [{"member": "n = 0 (Zr32O64)", "r²SCAN+rVV10": 42.2, "r²SCAN": 40.8, "PBEsol": 41.5, "LDA": 39.0, "HSE06": 41.1, "RPA@r²SCAN": 45.6}, {"member": "n = 1 (Zr30SrWO64)", "r²SCAN+rVV10": 30.4, "r²SCAN": 27.0, "PBEsol": 31.4, "LDA": 29.7, "HSE06": 27.2}, {"member": "n = 2 (Zr28Sr2W2O64)", "note": "Its own record lists a doubt. The free path reaches the same state as the route by the tetragonal structure over a lower top whose rows are also in step, so that band's barrier may be only an upper bound. The rest of the free path needn't be uniform, though.", "r²SCAN": 8.3, "PBEsol": 15.7, "LDA": 17.7, "HSE06": 8.3}]}, {"quantity": "the barrier to uniform reversal across the cation planes, in meV per formula unit", "methods_and_checks": ["DFT, from structures that the learned potential PET-MAD proposed. Each semilocal functional has its own relaxations, and any other method is a single point on those of r²SCAN+rVV10. A barrier is its top over the starting state, so it leaves out the larger climb from any lower structure on the way. Barriers have no measured values. The nearest checks against measurements follow, for r²SCAN+rVV10. The steepest slope of a uniform reversal's energy against its polarisation, on the route where it's least, against the coercive fields along c of (111) HfO2 films with Ce, Y or Zr: 7.7 times as large on 5 values (mark 50%). This missed our marks. Films switch by nuclei and moving walls."], "members": [{"member": "n = 0 (Zr32O64)", "r²SCAN+rVV10": 129.1, "r²SCAN": 142.4, "PBEsol": 134.8, "LDA": 130.7, "HSE06": 163.8, "RPA@r²SCAN": 144.0}, {"member": "n = 1 (Zr30SrWO64)", "r²SCAN+rVV10": 126.0, "r²SCAN": 138.5, "PBEsol": 129.8, "LDA": 126.9, "HSE06": 158.2}, {"member": "n = 2 (Zr28Sr2W2O64)", "r²SCAN+rVV10": 112.2, "r²SCAN": 123.7, "PBEsol": 116.1, "LDA": 114.3, "HSE06": 142.7}], "agreement": {"margin": 2.0, "all methods": {"on_each_member's_sign": {"agree": 3, "disagree": 0}, "on_each_pair's_order": {"agree": 3, "disagree": 0}}, "r²SCAN against r²SCAN+rVV10": {"on_each_member's_sign": {"agree": 3, "disagree": 0}, "on_each_pair's_order": {"agree": 3, "disagree": 0}, "mean_difference": 12.4, "mean_absolute_difference_as_percent_of_the_mean_size": 10.2, "mean_absolute_difference_in_changes_between_members_as_percent_of_their_mean_size": 10.7}, "PBEsol against r²SCAN+rVV10": {"on_each_member's_sign": {"agree": 3, "disagree": 0}, "on_each_pair's_order": {"agree": 3, "disagree": 0}, "mean_difference": 4.47, "mean_absolute_difference_as_percent_of_the_mean_size": 3.6, "mean_absolute_difference_in_changes_between_members_as_percent_of_their_mean_size": 11.2}, "LDA against r²SCAN+rVV10": {"on_each_member's_sign": {"agree": 3, "disagree": 0}, "on_each_pair's_order": {"agree": 3, "disagree": 0}, "mean_difference": 1.53, "mean_absolute_difference_as_percent_of_the_mean_size": 1.3, "mean_absolute_difference_in_changes_between_members_as_percent_of_their_mean_size": 7.1}, "HSE06 against r²SCAN+rVV10": {"on_each_member's_sign": {"agree": 3, "disagree": 0}, "on_each_pair's_order": {"agree": 3, "disagree": 0}, "mean_difference": 32.5, "mean_absolute_difference_as_percent_of_the_mean_size": 26.5, "mean_absolute_difference_in_changes_between_members_as_percent_of_their_mean_size": 24.9}}}, {"quantity": "the barrier on the lowest free path found, in meV per formula unit", "methods_and_checks": ["DFT, from structures that the learned potential PET-MAD proposed. Each semilocal functional has its own relaxations, and any other method is a single point on those of r²SCAN+rVV10. A barrier is its top over the starting state, so it leaves out the larger climb from any lower structure on the way. On a free path the rows of atoms needn't reverse in step, so its barrier depends on the cell's size. The main method is r²SCAN+rVV10. The other methods have only the saddle that is highest in the main one. Barriers have no measured values. The nearest checks against measurements follow, for r²SCAN+rVV10. The steepest slope of a uniform reversal's energy against its polarisation, on the route where it's least, against the coercive fields along c of (111) HfO2 films with Ce, Y or Zr: 7.7 times as large on 5 values (mark 50%). This missed our marks. Films switch by nuclei and moving walls."], "members": [{"member": "n = 0 (Zr32O64)", "note": "Its rows are in step at its top.", "r²SCAN+rVV10": 42.2, "r²SCAN": 40.8, "PBEsol": 41.6, "LDA": 38.3, "HSE06": 40.9}, {"member": "n = 1 (Zr30SrWO64)", "note": "Its own record lists a doubt. On the free path HSE06 has only a point at the r²SCAN+rVV10 top, and is much lower there. Its own top may lie elsewhere on that path and be higher.", "r²SCAN+rVV10": 16.6, "r²SCAN": 13.0, "PBEsol": 17.8, "LDA": 17.4, "HSE06": 11.5}, {"member": "n = 2 (Zr28Sr2W2O64)", "note": "Its rows are in step at its top. Its own record lists a doubt. The structure found as the free path's top lies no higher than an end of its path in HSE06 (0.0 meV per formula unit), so it's no top there, and isn't given as a barrier.", "r²SCAN+rVV10": 6.8, "r²SCAN": 1.6, "PBEsol": 9.1, "LDA": 10.5}], "agreement": {"margin": 2.0, "all methods": {"on_each_member's_sign": {"agree": 2, "disagree": 0, "too_close_to_tell": 1}, "on_each_pair's_order": {"agree": 3, "disagree": 0}}, "r²SCAN against r²SCAN+rVV10": {"on_each_member's_sign": {"agree": 2, "disagree": 0, "too_close_to_tell": 1}, "on_each_pair's_order": {"agree": 3, "disagree": 0}, "mean_difference": -3.4, "mean_absolute_difference_as_percent_of_the_mean_size": 15.5, "mean_absolute_difference_in_changes_between_members_as_percent_of_their_mean_size": 10.7}, "PBEsol against r²SCAN+rVV10": {"on_each_member's_sign": {"agree": 3, "disagree": 0}, "on_each_pair's_order": {"agree": 3, "disagree": 0}, "mean_difference": 0.967, "mean_absolute_difference_as_percent_of_the_mean_size": 6.2, "mean_absolute_difference_in_changes_between_members_as_percent_of_their_mean_size": 8.2}, "LDA against r²SCAN+rVV10": {"on_each_member's_sign": {"agree": 3, "disagree": 0}, "on_each_pair's_order": {"agree": 3, "disagree": 0}, "mean_difference": 0.2, "mean_absolute_difference_as_percent_of_the_mean_size": 12.8, "mean_absolute_difference_in_changes_between_members_as_percent_of_their_mean_size": 21.5}, "HSE06 against r²SCAN+rVV10": {"on_each_member's_sign": {"agree": 2, "disagree": 0}, "on_each_pair's_order": {"agree": 1, "disagree": 0}, "mean_difference": -3.2, "mean_absolute_difference_as_percent_of_the_mean_size": 10.9, "mean_absolute_difference_in_changes_between_members_as_percent_of_their_mean_size": 14.8}}}, {"quantity": "the polarisation that reverses by the tetragonal structure, in μC/cm²", "methods_and_checks": ["DFT, from structures that the learned potential PET-MAD proposed. Each semilocal functional has its own relaxations, and any other method is a single point on those of r²SCAN+rVV10. The nearest checks against measurements follow, for r²SCAN+rVV10. The polarisation by the tetragonal route, against spontaneous ones inferred from Y-doped HfO2 films: 12% off on 3 values (mark 20%). This met our marks. That polarisation, against √3 times the remanent one of (111) HfO2 films with Ce, Y or Zr: 2.1 times as large on 5 values (mark 20%); the changes are 46% off; 2 of 2 go the right way. This missed our marks. A remanent value counts only the part of a film that is polar and switches."], "members": [{"member": "n = 0 (Zr32O64)", "r²SCAN+rVV10": 53.7, "r²SCAN": 51.7, "PBEsol": 54.5, "LDA": 56.4}, {"member": "n = 1 (Zr30SrWO64)", "r²SCAN+rVV10": 52.4, "r²SCAN": 49.4, "PBEsol": 53.1, "LDA": 55.6}, {"member": "n = 2 (Zr28Sr2W2O64)", "r²SCAN+rVV10": 50.6, "r²SCAN": 44.4, "PBEsol": 51.4, "LDA": 53.9}], "agreement": {"margin": 0.3, "all methods": {"on_each_member's_sign": {"agree": 3, "disagree": 0}, "on_each_pair's_order": {"agree": 3, "disagree": 0}}, "r²SCAN against r²SCAN+rVV10": {"on_each_member's_sign": {"agree": 3, "disagree": 0}, "on_each_pair's_order": {"agree": 3, "disagree": 0}, "mean_difference": -3.73, "mean_absolute_difference_as_percent_of_the_mean_size": 7.1, "mean_absolute_difference_in_changes_between_members_as_percent_of_their_mean_size": 135.5}, "PBEsol against r²SCAN+rVV10": {"on_each_member's_sign": {"agree": 3, "disagree": 0}, "on_each_pair's_order": {"agree": 3, "disagree": 0}, "mean_difference": 0.767, "mean_absolute_difference_as_percent_of_the_mean_size": 1.5, "mean_absolute_difference_in_changes_between_members_as_percent_of_their_mean_size": 3.2}, "LDA against r²SCAN+rVV10": {"on_each_member's_sign": {"agree": 3, "disagree": 0}, "on_each_pair's_order": {"agree": 3, "disagree": 0}, "mean_difference": 3.07, "mean_absolute_difference_as_percent_of_the_mean_size": 5.9, "mean_absolute_difference_in_changes_between_members_as_percent_of_their_mean_size": 19.4}}}, {"quantity": "the polarisation that reverses across the cation planes, in μC/cm²", "methods_and_checks": ["DFT, from structures that the learned potential PET-MAD proposed. Each semilocal functional has its own relaxations, and any other method is a single point on those of r²SCAN+rVV10. The nearest checks against measurements follow, for r²SCAN+rVV10. The polarisation by the tetragonal route, against spontaneous ones inferred from Y-doped HfO2 films: 12% off on 3 values (mark 20%). This met our marks. That polarisation, against √3 times the remanent one of (111) HfO2 films with Ce, Y or Zr: 2.1 times as large on 5 values (mark 20%); the changes are 46% off; 2 of 2 go the right way. This missed our marks. A remanent value counts only the part of a film that is polar and switches."], "members": [{"member": "n = 0 (Zr32O64)", "r²SCAN+rVV10": 66.5, "r²SCAN": 67.8, "PBEsol": 66.2, "LDA": 66.1}, {"member": "n = 1 (Zr30SrWO64)", "r²SCAN+rVV10": 67.1, "r²SCAN": 69.5, "PBEsol": 67.0, "LDA": 66.5}, {"member": "n = 2 (Zr28Sr2W2O64)", "r²SCAN+rVV10": 67.8, "r²SCAN": 70.6, "PBEsol": 67.8, "LDA": 67.2}], "agreement": {"margin": 0.3, "all methods": {"on_each_member's_sign": {"agree": 3, "disagree": 0}, "on_each_pair's_order": {"agree": 3, "disagree": 0}}, "r²SCAN against r²SCAN+rVV10": {"on_each_member's_sign": {"agree": 3, "disagree": 0}, "on_each_pair's_order": {"agree": 3, "disagree": 0}, "mean_difference": 2.17, "mean_absolute_difference_as_percent_of_the_mean_size": 3.2, "mean_absolute_difference_in_changes_between_members_as_percent_of_their_mean_size": 115.4}, "PBEsol against r²SCAN+rVV10": {"on_each_member's_sign": {"agree": 3, "disagree": 0}, "on_each_pair's_order": {"agree": 3, "disagree": 0}, "mean_difference": -0.133, "mean_absolute_difference_as_percent_of_the_mean_size": 0.2, "mean_absolute_difference_in_changes_between_members_as_percent_of_their_mean_size": 23.1}, "LDA against r²SCAN+rVV10": {"on_each_member's_sign": {"agree": 3, "disagree": 0}, "on_each_pair's_order": {"agree": 3, "disagree": 0}, "mean_difference": -0.533, "mean_absolute_difference_as_percent_of_the_mean_size": 0.8, "mean_absolute_difference_in_changes_between_members_as_percent_of_their_mean_size": 15.4}}}]}